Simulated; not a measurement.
{"formula": "MgIr2Ge", "space_group": "Fm-3m", "property": "plasma frequency and Fermi velocity", "method": {"name": "r²SCAN", "program": "The DFT code and BoltzTraP2 26.3.1", "known_error": "In our tests on 28 metals, its plasma frequencies missed the measured ones by 13% in the median and were mostly too high, most of all in the magnets Fe and FeSn, at 1.7 and 2.6 times the measured."}, "notes": ["BoltzTraP2 interpolated the bands from 120 irreducible k-points. The sums over the Fermi surface are at 300 K, without spin–orbit coupling. The plasma frequency is Drude's, unscreened. All electrons are taken to have one mean free path λ, which isn't calculated. Correlations that make electrons heavier are left out."], "structure": {"cell": {"a": 6.087}, "sites": [["Mg", "4a", 0, 0, 0], ["Ir", "8c", 0.25, 0.25, 0.25], ["Ge", "4b", 0.5, 0.5, 0.5]], "relaxed_in": "r²SCAN", "starting_structure": "a calculated one from the Open Quantum Materials Database"}, "values": {"plasma_frequency_eV": 2.95, "rms_fermi_velocity_1e5_m_per_s": 4.38, "resistivity_times_mean_free_path_1e-16_ohm_m2": 27.1}, "ground_state": {"method": "r²SCAN", "program": "dft", "energy_above_hull_meV_per_atom": 80, "magnetic_order": "none"}, "notes_on_the_results": {"notes": ["On their own k-mesh, these sums have 0.24 states per eV and atom at the Fermi level.", "The remaining notes are on the crystal's structure and ground state.", "Spin–orbit coupling takes the ground state's density of states at the Fermi level from 0.26 to 0.32 per eV per atom."]}, "run_times": {"this_property": ["r²SCAN single point with band energies, 3 runs (4 atoms, 9×9×9 k-mesh): from 7 s (bands at 56 k-points) to 10 s (bands at 120 k-points) on 4 vCPUs (Intel Xeon), summing to 26 s.", "BoltzTraP2, band interpolation and Boltzmann transport, 2 runs (4 atoms, 5 bands): 12 s (56 irreducible k-points) and 15 s (120 irreducible k-points) on 4 vCPUs (AMD EPYC).", "Together these used 3.5 vCPU-minutes."]}}